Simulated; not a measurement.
{"formula": "Cs2NaInF6", "space_group": "Fm-3m", "property": "surface energy and band edges", "of": {"face": "(1 0 0)", "termination": "half a plane of Cs, with F at 0.13 Å beneath it as cut"}, "method": {"name": "r²SCAN on a slab, with HSE06 for the band edges that are marked so", "program": "dft", "known_error": "In our tests on ten faces, ionisation energies were on average 0.4 eV off in HSE06 and 0.8 in r²SCAN, and up to 1.1 and 1.7 too low (MgO), and seven faces' affinities 0.3 and 0.4 eV off on average, and up to 0.9 and 1.2; the surface energy is untested."}, "notes": ["The band edges are the crystal's own, and leave out the face's states in the gap.", "The cut leaves half of one plane on each side, and a face that ends in a whole plane can have very different values.", "The cut breaks 30.4 Cs–F (3.14 Å) and 5.1 Na–F (2.35 Å) bonds per nm², for the two new faces together.", "The slab is bare and stoichiometric. A learned potential (PET-OMat) chose its cut and starting positions, from which r²SCAN relaxed it, with its middle held. A reconstruction may have been missed.", "The remaining notes are on the crystal's structure and ground state.", "The gap of a halide in r²SCAN is typically 25 to 35% too narrow, by our tests."], "caution": "Some of these results are doubtful; see the notes after them.", "structure": {"cell": {"a": 8.885}, "sites": [["Cs", "8c", 0.25, 0.25, 0.25], ["Na", "4a", 0, 0, 0], ["In", "4b", 0.5, 0.5, 0.5], ["F", "24e", 0.2644, 0, 0]], "relaxed_in": "r²SCAN", "starting_structure": "a measured one from the Crystallography Open Database", "slab": {"atoms": 50, "thickness_A": 22.2, "surface_cell": {"a": 6.28, "b": 6.28, "gamma": 90.0}}}, "values": {"surface_energy_J_per_m2": 0.4, "ionisation_energy_eV": 7.16, "electron_affinity_eV": 0.65, "ionisation_energy_hse06_eV": 8.21, "electron_affinity_hse06_eV": 0.39, "filled_surface_states_above_valence_top_eV": 0.26, "tensile_surface_stress_averaged_over_directions_N_per_m": 0.8, "outer_atoms_move_out_from_slab_middle_A": {"Cs": -0.09}}, "ground_state": {"method": "r²SCAN", "program": "dft", "energy_above_hull_meV_per_atom": 0, "magnetic_order": "none"}, "notes_on_the_results": {"notes": ["The gap is wider than any in our tests, so the band edges may be off by more than in those."]}, "run_times": {"this_property": ["The learned potential PET-OMat, first guess at the structure, which DFT may not use (10 atoms): 9 s on 4 vCPUs (Intel Xeon).", "The learned potential PET-OMat, screening and relaxations of candidate slabs, 3 runs (at most 128 atoms): from 60 s (1 face) to 5.7 min (7 faces) on 16 vCPUs, summing to 8.2 min.", "r²SCAN relaxation in a fixed cell, 2 runs (cell with vacuum, 5 steps): 22 s (30 atoms, 9 k-points) and 38 s (40 atoms, 6 k-points) on 4 vCPUs (Intel Xeon 6975P-C).", "r²SCAN relaxation in a fixed cell, 4 runs (cell with vacuum): from 18 s (50 atoms, 9 k-points, 4 steps) to 33 s (60 atoms, 6 k-points, 5 steps) on 16 vCPUs (AMD EPYC), summing to 1.7 min.", "r²SCAN single point, 7 runs: from 6 s (10 atoms, 96 k-points) to 47 s (40 atoms, 12 k-points, cell with vacuum) on 4 vCPUs (AMD EPYC), summing to 2.5 min.", "r²SCAN single point, 5 runs (cell with vacuum): from 20 s (60 atoms, 12 k-points) to 39 s (80 atoms, 8 k-points) on 16 vCPUs, summing to 2.1 min.", "r²SCAN single point with band energies, 3 runs (cell with vacuum): from 37 s (50 atoms, 16 k-points, bands at 16 k-points) to 55 s (80 atoms, 8 k-points, bands at 14 k-points) on 16 vCPUs (AMD EPYC), summing to 2.2 min.", "r²SCAN single point with band energies, 2 runs (10 atoms, bands at 1 k-point): 6 s (3×3×3 k-mesh) and 7 s (4×4×4 k-mesh) on 4 vCPUs (AMD EPYC).", "HSE06 single point with band energies (10 atoms, 3×3×3 k-mesh, bands at 1 k-point): 8 s on 16 vCPUs (AMD EPYC).", "HSE06 single point, 3 runs (4 k-points, cell with vacuum): from 22 s (30 atoms) to 86 s (60 atoms) on 16 vCPUs (AMD EPYC), summing to 2.6 min.", "Together these used 4.8 vCPU-hours.", "These runs were for 3 cuts of its faces together."]}}